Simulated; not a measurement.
{"film": "amorphous In–Zn oxide (In:Zn = 5:1)", "defect": "an oxygen vacancy", "method": "Plane-wave PAW DFT in VASP 6.6.1, with the potentials In_d, Ga_d_GW, Zn, O and H, at 450 eV, in a periodic amorphous cell of about 72 metal atoms, made self-consistent at the one k-point (¼, ¼, ¼). Each run begins with a rough one in PBEsol, which in a charged cell gives a BRMIX warning, as it starts from neutral atoms. Every run is a single point at a structure that r²SCAN relaxed in our DFT code, in a cell that a learned potential had quenched. A defect's structure is a minimum from a search about one site. It needn't be the lowest there, nor its charge the stable one. The cell has one defect for about 100 O, and a uniform background cancels any charge. Its O are matched to the perfect film's by the least movement, which also names any vacant site, and a distance from the defect is from the nearest of that site and its H. r²SCAN and LAK are meta-GGAs, and HSE06 is a screened hybrid. A shift is a core electron's binding energy, as XPS sees it, less its element's mean in the perfect cell. An initial-state shift has no hole, and is that of the depth of r²SCAN's 1s level, for the metals too. A shift with the hole comes from the cost in total energy of taking an electron from one atom's O 1s, In 3d, Ga 2p or Zn 2p shell and out of the cell, while the valence electrons relax, without spin, and the atoms and the other core electrons are held. That cost less the 1s level's depth is set against its mean over eight O, or two atoms of that metal, drawn at random from the perfect cell, and the difference is added to the initial-state shift. A defect's cell is aligned with the perfect one on the levels of the half of the atoms that lie furthest from the defect. The atoms described are any hydroxyl's O, the nearest metal to any H on metal and, where electrons are trapped, the nearby metal or pair of metals whose spheres gain most s electrons in r²SCAN. Beside an H, those must also match the metals that hold the electrons in our DFT code. If that leaves no O or no metal, the most changed one is added, which is that within 4 Å whose 1s level the defect moves most, up or down. In, Ga and Zn count as bonded to O within 2.65, 2.35 and 2.5 Å, and to H within 2.45, 2.2 and 2.25, and H to O within 1.3.", "film's_making": "The film is modelled by 7 cubic, periodic and stoichiometric cells of 174 atoms, with no surface and no hydrogen of their own. A learned potential cooled each from a melt, at 30 K/ps from 1,900 to 700 K, at no pressure. Most compositions were cooled more slowly, but those like this one then tend to crystallise. 1 more of this film's cells was dropped for beginning to crystallise. r²SCAN relaxed the cells to zero pressure, though a cube keeps a shear stress of about 1 GPa, and aged them: it put a vacancy (neutral, and +2) or a proton at each O, or a hydride beside each metal atom, relaxed, undid that and relaxed again, and kept any form that was over 0.04 eV lower with no O–O or metal–metal bond. A wider search can still find lower ones. A sputtered or ALD film isn't made so, and its structure may differ.", "known_errors": "An initial-state shift can have the wrong sign beside a defect: in our first 450 or so defects, r²SCAN's hole added 0.4 to 1.0 eV at a hydroxyl, and took 0.3 to 1.0 eV from a metal with trapped electrons, 0.2 ± 0.1 from a hydride's metal and 0.1 ± 0.2 from an O beside a vacancy. Beside a charged defect that was alone, with no free carriers, the shifts would be roughly 0.2 eV higher for each positive charge and lower for each negative one, which can be 100% of them, and that isn't added. The few drawn atoms leave the zero of the shifts with a hole unsure by about 0.04 eV, or 8% of a shift of 0.5 eV. In five defects' cells, a cutoff of 600 eV or four k-points moved r²SCAN's shifts by at most 0.01 eV, or 2% of their mean size. Between gases, such shifts were within about 5% of those of PySCF with all electrons, though each metal had only two or three gases. No larger cell was tried, and no second code has repeated a film.", "lab_check": "Against hydroxyls' measured O 1s shifts in eight crystalline hydroxides and oxyhydroxides, r²SCAN's were 14% (0.16 eV) off on average, mostly too small, which passes our bar of 25%. LAK's and HSE06's were 12% off. In amorphous InGaZnO₄, ZnGa₂O₄ and ZnAl₂O₄, seven separations of O 1s from a metal's line, less the same in that metal's own oxide, were 92% (0.23 eV) off in r²SCAN, which misses that bar, though the sources themselves scatter by 0.1 to 0.3 eV. The shifts of metal–metal bonds in GaSe and InSe had the right sign and were 33% too small, but are too few for a test. No shift at a vacancy or a hydride was checked.", "series": "XPS shifts: oxygen vacancies in amorphous In–Zn oxide (In:Zn = 5:1)", "cell": {"name": "cell 6, site 133", "atoms_with_no_defect": "In60 Zn12 O102", "side_Å": 13.24, "film's_density_g/cm³": 6.63}, "charge": "+2", "metals_about_the_vacant_site_in_the_perfect_film": "In4", "atoms_within_4_Å_of_the_defect_or_described_below,_by_their_numbers_in_this_cell,_xyz_in_Å": "the vacant site: 0.00 0.00 0.00; In 30: 0.46 -2.02 -0.35; O 129: -1.55 -1.41 -0.24; O 156: 1.48 1.75 -0.66; In 12: -2.27 0.33 0.79; O 171: 1.17 -0.96 -2.12; O 116: -1.24 1.97 1.22; In 13: 0.35 1.13 -2.35; O 124: 2.40 -1.38 0.27; In 47: 0.63 2.90 1.02; In 16: 2.56 0.19 1.82; O 75: -0.23 -2.88 1.59; O 96: 1.17 -0.82 3.04; O 92: -1.16 -0.18 -3.16; O 127: -3.19 0.69 -1.11; O 73: 1.48 1.87 2.69; O 87: -2.44 -1.23 2.35; In 25: -2.71 -1.33 -2.00; In 31: -0.70 -1.71 3.35; In 7: 3.32 -1.31 -1.67; O 123: -1.05 2.64 -2.73", "atoms": [{"line": "O 1s of atom 129", "is": "the most changed O within 4 Å", "neighbours_(and_how_many_O_each_metal_has)": "In at 2.10 Å (5 O), In at 2.11 Å (6 O), In at 2.14 Å (5 O), In at 2.34 Å (6 O)", "from_the_defect_Å": 2.11, "in_the_perfect_film": "In at 2.08 Å (6 O), In at 2.09 Å (5 O), In at 2.12 Å (6 O), In at 2.53 Å (7 O)", "moved_from_there_Å": 0.8, "initial-state_shift_in_r²SCAN_eV": 0.71, "of_which_the_change_from_the_perfect_film_eV": 0.86, "shift_with_the_hole_eV": {"r²SCAN": 0.72, "LAK": 0.74, "HSE06": 0.76}}, {"line": "In 3d of atom 30", "is": "the most changed metal within 4 Å", "neighbours": "O at 2.09, 2.10, 2.14, 2.18 and 2.24 Å; nearest metal In at 3.17 Å", "from_the_defect_Å": 2.1, "in_the_perfect_film": "O at 2.10, 2.15, 2.25, 2.31, 2.38, 2.39 and 2.53 Å; nearest metal In at 3.21 Å", "moved_from_there_Å": 0.35, "initial-state_shift_in_r²SCAN_eV": 0.59, "of_which_the_change_from_the_perfect_film_eV": 0.34, "shift_with_the_hole_eV": {"r²SCAN": 0.48, "LAK": 0.5, "HSE06": 0.52}}], "other_atoms_within_4_Å": {"columns": "the atom (and its neighbours), its distance from the defect in Å, its initial-state shift in r²SCAN, and the change in that from the perfect film, in eV", "rows": ["O 156 (In3, was In4) 2.38 0.20 0.24", "In 12 (5 O) 2.42 0.10 0.33", "O 171 (In4) 2.61 0.48 0.66", "O 116 (In3) 2.62 -0.28 0.14", "In 13 (5 O, was 6 O) 2.63 0.20 0.31", "O 124 (In4) 2.78 0.45 0.49", "In 47 (6 O) 3.13 -0.22 -0.04", "In 16 (5 O, was 6 O) 3.15 0.04 -0.01", "O 75 (In4) 3.30 0.44 0.12", "O 96 (In3Zn) 3.35 0.11 0.02", "O 92 (In4) 3.37 -0.03 0.28", "O 127 (In4) 3.45 -0.14 0.05", "O 73 (In3Zn) 3.60 0.15 0.00", "O 87 (In4) 3.61 0.53 0.34", "In 25 (6 O) 3.62 -0.21 -0.01", "In 31 (5 O) 3.83 0.28 0.08", "In 7 (5 O) 3.94 0.27 0.26", "O 123 (In4, was In3) 3.94 -0.15 0.36"]}, "initial-state_shifts_in_r²SCAN_of_the_cell's_101_O": {"mean_change_from_the_perfect_film_of_the_12_within_4_Å_eV": 0.3, "greatest_eV": {"here": 0.71, "at_the_same_sites_in_the_perfect_film": 0.65}, "number_over_+0.8_eV": {"here": 0, "at_the_same_sites_in_the_perfect_film": 0}}, "rough_addition_to_the_shifts_beside_the_defect_if_it_were_alone,_with_no_background_or_free_carriers,_as_a_point_charge_in_the_film's_calculated_static_permittivity_eV": 0.33, "mean_seconds_for_one_hole_on_16_vCPUs,_with_the_last_two_starting_from_r²SCAN's_orbitals": {"the start in PBEsol": 311, "r²SCAN": 440, "LAK": 664, "HSE06": 3138}, "run_times": ["r²SCAN ground state, with core levels and field gradients, in VASP, 2 runs (173 to 174 atoms): 717 to 718 s each on 16 vCPUs (AMD EPYC).", "single points with a core hole in r²SCAN, then LAK, then HSE06, in VASP, 2 runs (173 atoms): 4,503 to 4,610 s each on 16 vCPUs (AMD EPYC).", "LAK ground state, with core levels and field gradients, in VASP (173 atoms): 876 s on 16 vCPUs (Intel Xeon).", "HSE06 ground state, with core levels and field gradients, in VASP (173 atoms): 1,993 s on 16 vCPUs (AMD EPYC)."]}